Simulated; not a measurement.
{"material": "monolayer PbI₂ on Fe(100)", "family": "contacts to monolayer semiconductors", "design": {"channel": "PbI2", "contact": "Fe", "face": "(100)"}, "method": "r²SCAN+rVV10 with PAW at 420 eV and 0.1 eV of Gaussian smearing relaxes one sheet on a slab at least 6.5 Å thick, from a structure that the learned potential PET-MAD has chosen and relaxed. A metal's values are the mean of two thicknesses. The free sheet's band edges are HSE06's, with spin–orbit shifts from r²SCAN in VASP.", "check_against_measurements": {"summary": "Against published spectra of 18 monolayers on clean conductors (such as those of Bruix et al.), hole barriers were 0.20 eV off (root mean square, and 0.64 at worst), and the change from one channel to another 0.13 eV off, while three monolayer transistors' electron barriers (Xing et al. and Liu et al.) were 0.16 to 0.63 eV under the calculated ones. The change from one contact to another is much less sure: in those spectra it was 0.23 eV off, no better than predicting no change (0.20), and in devices, mostly of thicker flakes that were calculated as one sheet, it was 0.34 eV off against 0.42, a gain that rests on one laboratory's series, with only 5 of 14 large calculated changes measured at half their size or more. One more measured contact gave no result, as its relaxation didn't settle. A later comparison, with one spectrum each of MoSSe, WSSe, PtTe₂, phosphorene, arsenene and PbI₂ (such as that of Sakano et al.), was worse: their hole barriers were 0.38 eV off (0.73 for phosphorene), and a change of channel 0.41 eV, against 0.73 for predicting none. Beyond those, only the dichalcogenides of Mo and W, PtSe₂, InSe and GaSe were compared. The other properties, the metallic compounds and most of the other contacts weren't.", "properties": {"electron barrier": {"bar": "missed, with an error of 0.23 eV in a change of contact in spectra, against 0.20 for predicting no change, though it met the bar in devices and, over all the spectra, for a change of channel", "least_change_taken_as_resolved": "0.45 eV"}, "hole barrier": {"bar": "missed, with an error of 0.23 eV in a change of contact in spectra, against 0.20 for predicting no change, though it met the bar in devices and, over all the spectra, for a change of channel", "least_change_taken_as_resolved": "0.45 eV"}}, "failed": {"a barrier's change between two contacts, against spectra": "an error in a change of 0.23 eV, against a bar of 0.40 and 0.20 for predicting no change, though it beat that against devices"}}, "no_result": "The atoms were still rearranging after 34 steps of relaxation.", "run_times": ["starting structure from the learned potential PET-MAD, 2 runs (111 to 126 atoms): 92 to 108 s each on 16 vCPUs (Intel Xeon).", "r²SCAN+rVV10 relaxation in our DFT code, 4 runs (111 to 126 atoms): 5,508 to 5,944 s each on 60 vCPUs (AMD EPYC).", "r²SCAN+rVV10 single point in our DFT code (111 atoms): 1,671 s on 60 vCPUs (AMD EPYC).", "r²SCAN+rVV10 single points on the whole and its two parts in our DFT code (111 atoms): 2,148 s on 60 vCPUs (Intel Xeon)."]}